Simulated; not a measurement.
{"formula": "V3C2", "space_group": "P2_1/m", "property": "plasma frequency and Fermi velocity", "method": {"name": "r²SCAN", "program": "The DFT code and BoltzTraP2 26.3.1", "known_error": "In our tests on 28 metals, its plasma frequencies missed the measured ones by 13% in the median and were mostly too high, most of all in the magnets Fe and FeSn, at 1.7 and 2.6 times the measured."}, "notes": ["BoltzTraP2 interpolated the bands from 1454 irreducible k-points. The sums over the Fermi surface are at 300 K, without spin–orbit coupling. The plasma frequency is Drude's, unscreened. All electrons are taken to have one mean free path λ, which isn't calculated. Correlations that make electrons heavier are left out."], "caution": "The crystal's structure or ground state is in some doubt; see the notes after the results.", "structure": {"cell": {"a": 4.991, "b": 2.92, "c": 7.155, "beta": 101.49}, "sites": [["V", "2e", 0.0267, 0.25, 0.3323], ["V", "2e", 0.2614, 0.25, 0.001], ["V", "2e", 0.4504, 0.25, 0.657], ["C", "2e", 0.639, 0.25, 0.1569], ["C", "2e", 0.7628, 0.25, 0.5196]], "relaxed_in": "r²SCAN", "starting_structure": "a calculated one from the Alexandria database"}, "values": {"plasma_frequency_eV": 3.41, "rms_fermi_velocity_1e5_m_per_s": 2.62, "resistivity_times_mean_free_path_1e-16_ohm_m2": 12.2, "lowest_plasma_frequency_eV": 2.91, "highest_plasma_frequency_eV": 3.92, "resistivity_times_mean_free_path_along_best_axis_1e-16_ohm_m2": 9.6, "resistivity_times_mean_free_path_along_worst_axis_1e-16_ohm_m2": 16.1}, "ground_state": {"method": "r²SCAN", "program": "dft", "energy_above_hull_meV_per_atom": 89, "magnetic_order": "none"}, "notes_on_the_results": {"notes": ["The plasma frequency is 3.92 eV along b, 3.30 at 4° from [10−1] and 2.91 at 24° from [101], with a root mean square of 3.41. On their own k-mesh, these sums have 0.66 states per eV and atom at the Fermi level.", "The resistivity times λ is 9.60 × 10⁻¹⁶ Ω m² along b, 12.6 at 5° from [10−1] and 16.1 at 26° from the normal to the bc plane, with a harmonic mean of 12.2.", "The remaining notes are on the crystal's structure and ground state.", "Another structure of this formula, one built by analogy with a form of Cr₃C₂, in space group Cmcm, lies 62 meV per atom below the crystal."]}, "run_times": {"this_property": ["r²SCAN single point with band energies, 5 runs (10 atoms, 432 k-points): from 8 s (bands at 198 k-points) to 24 s (bands at 1,454 k-points) on 16 vCPUs, summing to 68 s.", "BoltzTraP2, band interpolation and Boltzmann transport, 3 runs (10 atoms, 7 bands): from 4 s (198 irreducible k-points) to 10 s (1,454 irreducible k-points) on 4 vCPUs (AMD EPYC), summing to 20 s.", "Together these used 19 vCPU-minutes."]}}